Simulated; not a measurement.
{"formula": "Au2Al", "space_group": "I4/mmm", "property": "electric field gradients and quadrupole couplings", "method": {"name": "r²SCAN", "program": "dft", "known_error": "These runs use's own PAW data, which differ from the ground state's."}, "notes": ["The gradients are for atoms at rest. Vzz is the tensor's principal value of largest size. A coupling is the size of eQVzz/h, for the isotope's tabulated quadrupole moment Q (Stone, IAEA, INDC(NDS)-0833, 2021).", "Spin–orbit coupling is left out, which can move the gradients at and beside Au. In our tests it moved some heavy elements' by next to nothing, and Bi's in Bi₂Se₃ by over half.", "The remaining notes are on the crystal's structure and ground state.", "A real form can lie above another if it is made at high pressure or temperature. DFT can also misrank two forms, as r²SCAN puts rutile above anatase, and hcp Co above bcc."], "caution": "Some of these results are doubtful; see the notes after them.", "structure": {"cell": {"a": 3.336, "c": 8.829}, "sites": [["Au", "4e", 0, 0, 0.3441], ["Al", "2a", 0, 0, 0]], "relaxed_in": "r²SCAN", "starting_structure": "a calculated one from the Materials Project"}, "values": {"sites": {"Au": {"Vzz_1e21_V_per_m2": -17.4, "asymmetry": 0.0, "Vzz_axis": "along c (along its bonds to Al and Au)", "isotope": "197Au", "quadrupole_coupling_size_MHz": 230, "highest_NQR_line_MHz": 115}, "Al": {"Vzz_1e21_V_per_m2": -0.14, "asymmetry": 0.0, "isotope": "27Al", "quadrupole_coupling_size_MHz": 0.48, "highest_NQR_line_MHz": 0.144}}}, "ground_state": {"method": "r²SCAN", "program": "dft", "energy_above_hull_meV_per_atom": 14, "magnetic_order": "none"}, "notes_on_the_results": {"notes": ["By Löwdin's projections in the DFT code, Au's d orbitals hold 9.65 electrons, and dxy + dx²−y² − (dxz + dyz)/2 − dz² is +0.01, with z along the axis of Vzz. These counts move charge from anions to cations, so they compare only between sites with like neighbours, and to about 0.03 electron. A positive imbalance makes Vzz more positive, but uneven p orbitals, which aren't counted, often outweigh it.", "The gradient at Au is less sure than the known error says. Those of linear gold(I) were 11 to 38% too small, and those of square-planar gold(III) up to 1.9 mm/s off, most of all where the measured one is near zero.", "At Al, a coarser mesh of k-points may change the gradient by up to a quarter, or by 0.04 × 10²¹ V/m² where it is small.", "The remaining notes are on the crystal's structure and ground state.", "The crystal lies 14 meV per atom above another structure of this formula, one built by analogy in space group Cmc2_1."]}, "run_times": {"this_property": ["r²SCAN single point with electric field gradients (3 atoms, 21,952 k-points): 1.9 min on 4 vCPUs (Intel Xeon).", "r²SCAN single point with electric field gradients on a coarser k-mesh as a check (3 atoms, 7,776 k-points): 35 s on 4 vCPUs (Intel Xeon).", "r²SCAN single point (3 atoms, 4,608 k-points): 6 s on 4 vCPUs (AMD EPYC).", "Together these used 10 vCPU-minutes."]}}